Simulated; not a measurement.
{"formula": "CrPt12Ga3", "space_group": "P4/mmm", "property": "magnetic ground state among collinear orders", "method": {"name": "r²SCAN", "program": "dft", "known_error": "On metals of V to Ni other than oxides and halides in our tests, it told rightly whether a magnet has a net moment or is an antiferromagnet in 82 of 96, made strong magnets' net moments 14% too large on average, and gave moments to 13 of 22 that have no magnetic order. Its competing phases and elements may have used any of our builds. Put on one zero, their energies agreed within 0.13 meV per atom in nine of ten, but about one magnetic run in fifty ended in another state."}, "notes": ["The moments are spins alone, and a site's is that within a sphere whose radius is about 0.4 of its atom's shortest bond.", "A label such as Pt1 counts that element's sites, in the structure's order.", "The values with spin–orbit coupling rest on a further run, with no atom moved and the spins started along c. All the others leave it out.", "r²SCAN puts the magnetic metals Cr, Fe and Co too low in energy beside many of their compounds, so one that has been made can seem unstable, most of all where that element is among its competing phases.", "Plain r²SCAN's moments in the antiferromagnetic metals that we tested were about right where the measured ones are large, but 1 to 2 μB too high where those are about 2 μB or less. Plain r²SCAN also gives moments, small or large, to many metals that have no magnetic order."], "caution": "Some of these results are doubtful; see the notes after them.", "structure": {"cell": {"a": 3.909, "c": 15.602}, "sites": [["Cr", "1a", 0, 0, 0], ["Pt", "1c", 0.5, 0.5, 0], ["Pt", "1d", 0.5, 0.5, 0.5], ["Pt", "2h", 0.5, 0.5, 0.2492], ["Pt", "4i", 0, 0.5, 0.124], ["Pt", "4i", 0, 0.5, 0.3747], ["Ga", "1b", 0, 0, 0.5], ["Ga", "2g", 0, 0, 0.2519]], "relaxed_in": "r²SCAN", "starting_structure": "a calculated one from the Alexandria database"}, "values": {"magnetic_order": "antiferromagnetic", "kind_of_order_is_decided_in_this_method": false, "net_moment_μB_per_formula_unit": 0.0, "site_moments_μB": {"Cr": [3.04, -3.04], "Pt1": [0.03, -0.03], "Pt3": [0.05, -0.05], "Pt4": [0.04, -0.04]}, "with_spin_orbit": {"sizes_of_spin_moments_μB": {"Cr": 3.05}}, "without_it_on_the_same_k_points": {"sizes_of_spin_moments_μB": {"Cr": 3.05}}, "list_of_orders": [{"order": "parallel spins", "energy_meV_per_magnetic_atom": 0}, {"order": "the ground state's order (spins opposed in none of the Cr–Cr pairs at 3.91 Å and all at 15.60 Å)", "energy_meV_per_magnetic_atom": 0.1}, {"order": "spins opposed in 1/4 of the Cr–Cr pairs at 3.91 Å and none at 15.60 Å", "energy_meV_per_magnetic_atom": 15.6}, {"order": "spins opposed in all of the Cr–Cr pairs at 3.91 Å and all at 15.60 Å", "energy_meV_per_magnetic_atom": 55}]}, "ground_state": {"method": "r²SCAN", "program": "dft", "energy_above_hull_meV_per_atom": 19}, "notes_on_the_results": {"notes": ["By their coarse meshes of k-points, the list's energies can be several meV off.", "The magnetic order is undecided, since the lowest states are too close to rank with confidence. One of them has a net moment of 2.7 μB per formula unit, and the values are for another. Spins are parallel out to 14.10 Å, and opposed in all of the Cr–Cr pairs at 15.60 Å and in none at 15.64 Å. The spins form alternating (001) layers, 15.6 Å apart.", "This is the lowest state found from seven collinear starts. The list's distances and energies, per Cr, are from rougher runs with fewer k-points, on the structure relaxed from parallel spins. With the full k-points, and relaxed only where that promised a gain, this state lies 0.9 meV per Cr below parallel spins. Relaxing this order promised next to no gain, so its structure is the one to which the parallel start relaxed. The list leaves out further states, from +57 up."]}}